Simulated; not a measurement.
{"material": "TiN on 4H-SiC(0001)", "family": "contacts to silicon carbide", "design": {"semiconductor": "4H-SiC", "face": "(0001)", "contact": "TiN"}, "name": "TiN on 4H-SiC(0001)", "semiconductor": "4H-SiC", "semiconductor_face": "(0001)", "contact": "TiN", "contact_structure": "rock salt", "contact_space_group": "Fm-3m", "spin": "none, so any magnetic order is left out", "terminating_element": null, "segregated_element": null, "method": "Periodic cells of alternating semiconductor and contact, each with two interfaces and its own orientation of the contact, which takes the strain. The learned potential PET-MAD chose each cell's endings and arrangement. Our DFT code then relaxed all but the semiconductor's middle in r²SCAN (PAW, 480 eV). A barrier joins r²SCAN's Fermi level to the bulk's HSE06 band edges through the electrostatic potential in that middle, with spin–orbit coupling in the valence edge. It is the named face's, and the interface energy is the mean of that face's and the opposite one's. The interface energy is against the bulk semiconductor and the strained contact, whose strain energy is the learned potential's, at the chemical potentials given, which are in the middle of any range that is left free, and against the pure element for any added atoms. That with no reservoir has each cell at the potentials that favour it least, of those that the two crystals allow. A relaxation has settled once its forces are under 0.12 eV/Å and the next step promises under 0.03 eV, or once they are under 0.35 eV/Å and two steps have gained under 0.03 eV.", "check_against_measurements": {"summary": "This method failed its comparison with measurements on such contacts. Against 8 published barriers of cleanly laid or reacted contacts on bare 6H-SiC, it was 0.39 eV off (root mean square), and 0.18 eV too high on average. Seven more, on oxygen-covered 3C-SiC, were 0.71 eV too low. Over all 15, the difference between two contacts was 0.51 eV off, which is worse than the 0.41 eV of predicting none, and had the right sign in only 12 of 23 pairs that differ by 0.2 eV or more. Most compounds, and interface energies, are unchecked. The calculated gaps are 0.11 to 0.14 eV under the measured ones in Hara's thesis (Kyoto University). So these values are this method's, and aren't known to be a real contact's.", "properties": {}}, "notes": ["with one cell, the barrier is that of the arrangement found, and another search could give a different one", "on this polar face the barrier is rough, as the potential's slope in the semiconductor's middle is followed in a straight line to the face", "every interface is clean and at 0 K; the search lets the outer 3 to 4 Å of each crystal mix, which for a reactive metal can take up most or all of the contact, as that may be only 11 Å thick", "the search is short and can miss the lowest arrangement, and the barriers have no image lowering or band bending", "the k-mesh is shifted to leave out the zone's centre, so states at a band's very edge aren't sampled; a negative barrier means that the Fermi level lies in the band, and its size is rough", "VASP supplied the band edges' small steps from the k-mesh to the true extrema, and the spin–orbit shift", "the search could add or remove outer atoms, so the element that meets the contact needn't be the one that usually ends this face"], "electron_barrier_eV": 1.72, "hole_barrier_eV": 1.42, "hse06_band_gap_eV": 3.14, "interface_energy_J_per_m2": 1.04, "interface_energy_with_no_reservoir_J_per_m2": 1.04, "values_are": "means over the cells", "cells_without_a_result": 0, "barrier_standard_error_eV": 0.27, "barrier_standard_error_is": "from the 0.27 eV by which such a contact's cells usually scatter", "chemical_potentials_against_the_elements_eV": {"Si": -0.36, "C": -0.36, "Ti": -1.95, "N": -1.95}, "cells": [{"contact_face": "(111)", "contact_strains_percent": [2.8, 2.8], "area_angstrom2": 24.6, "formula": "C27N18Si27Ti18", "electron_barrier_eV": 1.72, "hole_barrier_eV": 1.42, "interface_energy_J_per_m2": 1.04, "rough_electron_barrier_at_the_opposite_face_eV": 0.28, "k_mesh": [6, 6, 1], "largest_force_eV_per_angstrom": 0.041, "relaxation_settled": true, "thickest_mixed_layer_angstrom": 0.0, "contact_atoms": 36, "contact_atoms_over_3.6_angstrom_from_the_semiconductors": 24, "structure_from_the_learned_potential": {"lattice_angstrom": [[0.0, 5.327, 0.0], [-4.614, -2.664, 0.0], [1.543, -0.886, 37.177]], "species": ["Ti", "Ti", "Ti", "N", "N", "N", "Ti", "Ti", "Ti", "C", "C", "C", "Si", "Si", "Si", "C", "C", "C", "Si", "Si", "Si", "C", "C", "C", "Si", "Si", "Si", "C", "C", "C", "Si", "Si", "Si", "C", "C", "C", "Si", "Si", "Si", "C", "C", "C", "Si", "Si", "Si", "C", "C", "C", "Si", "Si", "Si", "C", "C", "C", "Si", "Si", "Si", "C", "C", "C", "Si", "Si", "Si", "N", "N", "N", "Ti", "Ti", "Ti", "N", "N", "N", "Ti", "Ti", "Ti", "N", "N", "N", "Ti", "Ti", "Ti", "N", "N", "N", "Ti", "Ti", "Ti", "N", "N", "N"], "cartesian_positions_angstrom": [[-1.541, 2.66, -14.32], [-3.079, -0.003, -14.32], [-0.004, 5.324, -14.32], [-1.539, 4.434, -13.151], [-0.001, 1.77, -13.151], [-3.077, 1.77, -13.151], [-0.002, 3.546, -12.057], [-3.077, 3.546, -12.057], [-1.54, 0.883, -12.057], [-1.538, 2.662, -10.42], [-4.614, 2.662, -10.42], [-3.076, -0.002, -10.42], [-1.538, 4.437, -9.743], [-3.076, 1.773, -9.743], [-4.614, -0.89, -9.743], [-1.538, 4.437, -7.874], [-3.076, 1.774, -7.874], [-4.614, -0.89, -7.874], [-1.538, 0.886, -7.232], [-4.614, 0.885, -7.232], [-3.076, 3.549, -7.232], [-1.538, 0.887, -5.353], [-3.076, -1.776, -5.352], [-4.614, 0.887, -5.352], [-4.614, -0.889, -4.717], [-1.538, 4.439, -4.717], [-3.076, 1.775, -4.717], [-4.614, -0.888, -2.836], [-1.538, 4.44, -2.836], [-3.076, 1.776, -2.836], [-3.076, 0.0, -2.205], [0.0, 0.0, -2.205], [-1.538, 2.664, -2.205], [-3.076, 0.0, -0.312], [0.0, 0.0, -0.312], [-1.538, 2.664, -0.312], [-4.614, -0.888, 0.312], [-1.538, 4.44, 0.312], [-3.076, 1.776, 0.312], [-4.614, -0.888, 2.199], [-1.538, 4.44, 2.199], [-3.076, 1.776, 2.199], [-1.538, 0.888, 2.83], [-3.076, -1.776, 2.83], [-4.614, 0.888, 2.83], [-1.538, 0.89, 4.725], [-3.075, -1.774, 4.725], [-4.613, 0.889, 4.725], [-4.613, -0.887, 5.35], [-1.537, 4.441, 5.35], [-3.076, 1.777, 5.35], [-3.076, 1.778, 7.238], [-4.613, -0.886, 7.238], [-1.538, 4.441, 7.238], [-4.614, 2.665, 7.87], [-3.075, 0.002, 7.87], [-1.538, 2.665, 7.87], [-3.075, 0.003, 9.765], [-4.613, 2.667, 9.765], [-1.537, 2.667, 9.765], [-1.537, 4.442, 10.387], [-3.075, 1.779, 10.387], [-4.613, -0.885, 10.387], [-1.536, 4.444, 12.123], [-4.612, -0.883, 12.123], [-3.074, 1.78, 12.123], [-4.612, 0.892, 13.188], [-1.536, 0.892, 13.188], [-3.074, 3.556, 13.188], [-4.611, 2.667, 14.417], [-1.535, 2.666, 14.417], [-3.073, 0.003, 14.417], [-4.613, -0.886, 15.624], [-1.537, 4.441, 15.624], [-3.075, 1.778, 15.624], [-3.073, 3.552, 16.818], [-4.611, 0.889, 16.818], [-1.535, 0.889, 16.818], [-1.537, 2.664, 18.009], [-3.075, 0.0, 18.009], [-4.612, 2.664, 18.009], [-4.61, -0.888, 19.218], [-1.535, 4.439, 19.218], [-3.073, 1.775, 19.218], [-3.075, 3.55, 20.403], [-4.613, 0.887, 20.403], [-1.537, 0.887, 20.403], [-1.534, 2.662, 21.608], [-3.072, -0.002, 21.608], [-4.61, 2.662, 21.608]]}, "structure_relaxed_in_r2scan": {"lattice_angstrom": [[0.0, 5.327, 0.0], [-4.614, -2.664, 0.0], [1.542, -0.891, 37.185]], "species": ["Ti", "Ti", "Ti", "N", "N", "N", "Ti", "Ti", "Ti", "C", "C", "C", "Si", "Si", "Si", "C", "C", "C", "Si", "Si", "Si", "C", "C", "C", "Si", "Si", "Si", "C", "C", "C", "Si", "Si", "Si", "C", "C", "C", "Si", "Si", "Si", "C", "C", "C", "Si", "Si", "Si", "C", "C", "C", "Si", "Si", "Si", "C", "C", "C", "Si", "Si", "Si", "C", "C", "C", "Si", "Si", "Si", "N", "N", "N", "Ti", "Ti", "Ti", "N", "N", "N", "Ti", "Ti", "Ti", "N", "N", "N", "Ti", "Ti", "Ti", "N", "N", "N", "Ti", "Ti", "Ti", "N", "N", "N"], "cartesian_positions_angstrom": [[-1.532, 2.661, -14.338], [-3.07, -0.003, -14.338], [0.006, 5.325, -14.338], [-1.536, 4.439, -13.172], [0.002, 1.775, -13.172], [-3.074, 1.775, -13.172], [0.003, 3.55, -12.081], [-3.073, 3.55, -12.081], [-1.535, 0.887, -12.081], [-1.536, 2.664, -10.42], [-4.611, 2.664, -10.42], [-3.073, -0.0, -10.42], [-1.536, 4.44, -9.762], [-3.074, 1.776, -9.762], [-4.612, -0.888, -9.762], [-1.538, 4.441, -7.876], [-3.075, 1.777, -7.877], [-4.613, -0.887, -7.877], [-1.537, 0.889, -7.239], [-4.613, 0.889, -7.24], [-3.076, 3.553, -7.24], [-1.538, 0.888, -5.351], [-3.075, -1.775, -5.351], [-4.613, 0.887, -5.351], [-4.614, -0.888, -4.719], [-1.537, 4.439, -4.719], [-3.076, 1.776, -4.719], [-4.614, -0.888, -2.836], [-1.538, 4.44, -2.836], [-3.076, 1.776, -2.836], [-3.076, 0.0, -2.205], [0.0, 0.0, -2.205], [-1.538, 2.664, -2.205], [-3.076, 0.0, -0.312], [0.0, 0.0, -0.312], [-1.538, 2.664, -0.312], [-4.614, -0.888, 0.312], [-1.538, 4.44, 0.312], [-3.076, 1.776, 0.312], [-4.614, -0.888, 2.199], [-1.538, 4.44, 2.199], [-3.076, 1.776, 2.199], [-1.538, 0.888, 2.83], [-3.076, -1.776, 2.83], [-4.614, 0.888, 2.83], [-1.537, 0.888, 4.719], [-3.076, -1.776, 4.719], [-4.613, 0.889, 4.719], [-4.614, -0.887, 5.349], [-1.538, 4.44, 5.35], [-3.075, 1.776, 5.35], [-3.077, 1.774, 7.231], [-4.615, -0.887, 7.23], [-1.538, 4.438, 7.231], [-4.614, 2.664, 7.868], [-3.076, -0.002, 7.87], [-1.54, 2.663, 7.869], [-3.076, -0.0, 9.758], [-4.614, 2.664, 9.756], [-1.538, 2.664, 9.757], [-1.538, 4.44, 10.381], [-3.076, 1.776, 10.381], [-4.614, -0.888, 10.381], [-1.537, 4.439, 12.122], [-4.613, -0.888, 12.122], [-3.075, 1.775, 12.122], [-4.607, 0.884, 13.189], [-1.531, 0.884, 13.189], [-3.069, 3.548, 13.189], [-4.612, 2.663, 14.406], [-1.536, 2.663, 14.406], [-3.074, -0.001, 14.406], [-4.613, -0.888, 15.603], [-1.537, 4.439, 15.603], [-3.075, 1.776, 15.603], [-3.076, 3.552, 16.816], [-4.614, 0.888, 16.816], [-1.538, 0.888, 16.816], [-1.54, 2.665, 18.018], [-3.078, 0.002, 18.018], [-4.616, 2.665, 18.018], [-4.612, -0.889, 19.214], [-1.536, 4.439, 19.214], [-3.074, 1.775, 19.214], [-3.074, 3.551, 20.398], [-4.612, 0.887, 20.398], [-1.536, 0.887, 20.398], [-1.531, 2.66, 21.607], [-3.069, -0.004, 21.607], [-4.607, 2.66, 21.607]]}}], "run_times": ["structure search with the learned potential PET-MAD, 2 runs (90 to 209 atoms): 381 to 826 s each on 16 vCPUs (AMD EPYC).", "r²SCAN relaxation in our DFT code (90 atoms): 151 s on 16 vCPUs (AMD EPYC).", "r²SCAN single point in our DFT code (90 atoms): 112 s on 16 vCPUs (AMD EPYC)."]}